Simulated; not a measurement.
{"formula": "Li2NiP2O7", "space_group": "P2_1", "property": "Bader charges", "method": {"name": "r²SCAN+U (U = 2.4 eV on Ni), with Bader's analysis of the density", "program": "our DFT code", "known_error": "In our tests on over 100 crystals, our DFT code's and VASP's mean charges of an element differed by 0.01 e in the median, and by about 0.3 e at most, in perchlorates, where our DFT code's match a calculation with all the electrons."}, "notes": ["Sites are numbered by element in the order of the structure's list, and are given only where an element's atoms differ by 0.05 e or more.", "A Bader charge is not an oxidation state: in a salt it's usually smaller, and in an alloy it also counts how the atoms share the space.", "Our own script averages the atoms' charges, and gives any maximum of the density on a bond between two like atoms of a non-metal or metalloid to those atoms.", "The remaining notes are on the crystal's structure and ground state.", "In our tests on oxides of divalent Mn or Ni, the gap in r²SCAN with a U was mostly too narrow, by up to 1.8 eV.", "r²SCAN+U can choose the wrong magnetic order, or give one to a crystal that really has none."], "structure": {"cell": {"a": 4.927, "b": 8.147, "c": 7.068, "beta": 109.23}, "sites": [["Li", "2a", 0.1483, 0, 0.4116], ["Li", "2a", 0.3343, 0.3276, 0.8508], ["Ni", "2a", 0.2968, 0.6867, 0.7797], ["P", "2a", 0.1061, 0.9987, 0.9811], ["P", "2a", 0.2891, 0.3902, 0.4141], ["O", "2a", 0.0776, 0.4946, 0.8824], ["O", "2a", 0.1058, 0.5172, 0.2462], ["O", "2a", 0.1187, 0.2331, 0.4016], ["O", "2a", 0.2699, 0.8394, 0.9953], ["O", "2a", 0.2994, 0.1481, 0.0154], ["O", "2a", 0.3213, 0.4794, 0.6099], ["O", "2a", 0.4203, 0.8645, 0.6128]], "relaxed_in": "r²SCAN+U (U = 2.4 eV on Ni)", "starting_structure": "a calculated one from the Materials Project"}, "values": {"mean_charges_e": {"Li": 0.91, "Ni": 1.44, "P": 3.88, "O": -1.58}, "charges_of_unlike_sites_e": {"O1": -1.58, "O2": -1.62, "O3": -1.57, "O4": -1.55, "O5": -1.56, "O6": -1.59, "O7": -1.56}, "mean_basin_volumes_Å3": {"Li": 3.3, "Ni": 9.0, "P": 2.8, "O": 16.0}}, "ground_state": {"method": "r²SCAN+U", "program": "our DFT code", "energy_above_hull_meV_per_atom": 9, "magnetic_order": "antiferromagnetic"}, "notes_on_the_results": {"notes": ["The remaining notes are on the crystal's structure and ground state.", "Only estimates put some other structures of this formula higher, so one may still be lower. They rest partly on stored DFT results in our DFT code's r²SCAN+U+rVV10, shifted by a fit to the scale of our DFT code's r²SCAN+U, and partly on structures that a learned potential relaxed, and DFT didn't."]}, "run_times": {"this_property": ["Our DFT code, r²SCAN+U single point with Bader charges (24 atoms, 144 k-points, spin-polarised): 2.5 min on 16 vCPUs (Intel Xeon)."]}}